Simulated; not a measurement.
{"formula": "SrCa3Pt", "space_group": "Cmmm", "property": "electric field gradients and quadrupole couplings", "method": {"name": "r²SCAN", "program": "dft", "known_error": "These runs use's own PAW data, which differ from the ground state's."}, "notes": ["The gradients are for atoms at rest. Vzz is the tensor's principal value of largest size. A coupling is the size of eQVzz/h, for the isotope's tabulated quadrupole moment Q (Stone, IAEA, INDC(NDS)-0833, 2021). A site's number counts its element's sites in the structure's order.", "Spin–orbit coupling is left out, which can move the gradients at and beside Pt. In our tests it moved some heavy elements' by next to nothing, and Bi's in Bi₂Se₃ by over half.", "We haven't compared a gradient at Pt with measurement, so the known error doesn't cover it."], "caution": "Some of these results are doubtful; see the notes after them.", "structure": {"cell": {"a": 10.744, "b": 15.601, "c": 4.216}, "sites": [["Sr", "4i", 0, 0.2954, 0], ["Ca", "2a", 0, 0, 0], ["Ca", "2c", 0.5, 0, 0.5], ["Ca", "8q", 0.2132, 0.1208, 0.5], ["Pt", "4g", 0.2891, 0, 0]], "relaxed_in": "r²SCAN", "starting_structure": "a calculated one from the Open Quantum Materials Database"}, "values": {"sites": {"Sr": {"Vzz_1e21_V_per_m2": -0.51, "asymmetry": 0.13, "isotope": "87Sr", "quadrupole_coupling_size_MHz": 3.79, "highest_NQR_line_MHz": 0.63}, "Ca1": {"Vzz_1e21_V_per_m2": -3.32, "asymmetry": 0.17, "isotope": "43Ca", "quadrupole_coupling_size_MHz": 3.28, "highest_NQR_line_MHz": 0.701}, "Ca2": {"Vzz_1e21_V_per_m2": 3.58, "asymmetry": 0.05, "isotope": "43Ca", "quadrupole_coupling_size_MHz": 3.53, "highest_NQR_line_MHz": 0.756}, "Ca3": {"Vzz_1e21_V_per_m2": 1.94, "asymmetry": 0.47, "isotope": "43Ca", "quadrupole_coupling_size_MHz": 1.92, "highest_NQR_line_MHz": 0.401}, "Pt": {"Vzz_1e21_V_per_m2": 10.1, "asymmetry": 0.16, "Vzz_axis": "along c"}}}, "ground_state": {"method": "r²SCAN", "program": "dft", "energy_above_hull_meV_per_atom": null, "magnetic_order": null}, "notes_on_the_results": {"notes": ["By Löwdin's projections in the DFT code, Pt's d orbitals hold 9.23 electrons, and dxy + dx²−y² − (dxz + dyz)/2 − dz² is +0.01, with z along the axis of Vzz. These counts move charge from anions to cations, so they compare only between sites with like neighbours, and to about 0.03 electron. A positive imbalance makes Vzz more positive, but uneven p orbitals, which aren't counted, often outweigh it.", "The gradient at Pt is what is left of large parts that cancel.", "At Sr, Ca1, Ca2 and Ca3, a coarser mesh of k-points may change the gradient by up to a quarter, or by 0.04 × 10²¹ V/m² where it is small.", "The remaining notes are on the crystal's structure and ground state.", "We don't give the energy above the hull, which is in doubt."]}, "run_times": {"this_property": ["r²SCAN single point with electric field gradients (10 atoms, 1,152 k-points): 5.9 min on 4 vCPUs (Intel Xeon).", "r²SCAN single point with electric field gradients on a coarser k-mesh as a check (10 atoms, 528 k-points): 1.9 min on 4 vCPUs (Intel Xeon).", "r²SCAN single point (10 atoms, 288 k-points): 38 s on 4 vCPUs (AMD EPYC).", "Together these used 33 vCPU-minutes."]}}